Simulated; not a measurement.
{"formula": "Ca2BiF", "space_group": "P2_1/c", "property": "point defect", "of": {"defect": "interstitial H"}, "method": {"name": "DD-RSH-CAM supercell at one k-point, with the atoms held where r²SCAN+rVV10 left them after a search in PBEsol, and corrected for its size", "program": "VASP 6.6.1, with our DFT code for the band gap and the permittivities, our DFT code for the step to the valence-band top, and pydefect 0.10.1 for the correction", "known_error": "Hydrogen's levels were 0.13 eV from measured ones on average in eight semiconductors. Any check of this hybrid's levels against measurement, here or in the notes, used r²SCAN's step from the supercell's highest filled level to the valence-band top. None was repeated with the hybrid's own step, which is used here. That step is calculated in our DFT code, and is taken to be the same in VASP."}, "notes": ["Charges from +1 to −1 were calculated, in a supercell of 48 atoms whose images lie 9.7 Å apart. There, at one mean-value k-point, away from Γ, VASP relaxed twelve defect structures with PBEsol, and then, with r²SCAN+rVV10, the best at each charge that the defect held. A relaxation stops, often at its first step in the second functional, once it is predicted to gain under 4 meV more in the first or 8 meV in the second, and that gain is counted. One that runs out of steps may have up to 50 meV left. The size correction (after Kumagai and Oba) uses a static permittivity of 13 to 29 by axis.", "Only its likeliest places were calculated, so a lower one may have been missed. Only the nearest neighbours are listed, so longer bonds may be left out.", "In our tests on seven alkali halides, DD-RSH-CAM's gap was within 0.45 eV of the measured one in five, and 0.8 and 1.3 eV too wide in the two fluorides. So this gap may be too wide, and levels may lie nearer one edge or both than is given.", "The remaining notes are on the crystal's structure and ground state.", "Without spin–orbit coupling, the gap in r²SCAN+rVV10 of a compound of Pb, Bi or Po can be far wider than the real one, as it is in PbTe and Bi₂Te₃.", "With spin–orbit coupling a gap in r²SCAN+rVV10 is usually too narrow, so it needn't be nearer the real one than the gap without."], "structure": {"cell": {"a": 9.001, "b": 6.67, "c": 7.064, "beta": 101.91}, "sites": [["Ca", "4e", 0.0428, 0.2398, 0.3807], ["Ca", "4e", 0.3574, 0.5064, 0.2185], ["Bi", "4e", 0.2821, 0.5113, 0.688], ["F", "4e", 0.0993, 0.0449, 0.6561]], "relaxed_in": "r²SCAN+rVV10", "starting_structure": "a calculated one from the Alexandria database"}, "values": {"host_band_gap_eV": 1.75, "stable_charges": [1, -1], "transition_levels": [{"charges": "+1/-1", "above_valence_band_eV": 0.59, "below_conduction_band_eV": 1.16}]}, "ground_state": {"method": "r²SCAN+rVV10", "program": "our DFT code", "energy_above_hull_meV_per_atom": 18, "magnetic_order": "none"}, "notes_on_the_results": {"notes": ["VASP then ran DD-RSH-CAM on four of the defect's structures and on the perfect cell, with the atoms held. Those are the states that were stable in r²SCAN or might become so, and the hybrid hasn't tested any other charge. The valence-band top is the perfect cell's highest level, moved by DD-RSH-CAM's own step from its k-point to the true top, and the gap of 1.7 eV is DD-RSH-CAM's by our DFT code. These values leave out spin–orbit coupling, which narrows the ground state's gap by 0.42 eV. The step from the perfect cell's highest filled level to the valence-band top is 0.44 eV, by two DD-RSH-CAM runs in our DFT code on r²SCAN+rVV10's structures: the perfect supercell at its one k-point, and the crystal's own cell on a k-mesh. Having only one k-point shifts that level, usually downwards through the exact exchange, and counting the step from it cancels that error. DD-RSH-CAM's share of exact exchange falls from 100% at short range to 13% at long range, which is the inverse of the crystal's electronic permittivity, and is half way between at 0.4 Å.", "As the Fermi level rises through the gap, the defect's charge goes from +1 to −1. (+1/−1) lies 0.59 eV above the valence-band top and 1.16 eV below the conduction-band bottom. It takes more than one electron at once (negative U), and there the charge 0 lies 0.26 eV higher.", "Counting from the valence-band top, the study from r²SCAN+rVV10's energies, in HSE06's gap of 1.6 eV, has (+1/0) at 0.38 eV; (0/−1) at 0.47 eV. That puts (+1/0) 1.18 eV and (0/−1) 1.09 eV below HSE06's conduction-band bottom. That study's energy at a charge of 0 isn't plain r²SCAN's, whose self-interaction tends to spread a carrier. The trapped hole's energy is taken from its orbital, as calculated in the same structure without that carrier. That study's figures are by VASP.", "At a charge of +1, it has 1 Bi at 1.94 Å. At a charge of −1, it has 3 Ca at 2.04 to 2.25 Å and 1 F at 2.32 Å.", "With self-interaction taken out, the study in r²SCAN traps a hole 0.47 eV from the valence-band top, at a charge of 0. Methods can differ by half an eV or more on such a carrier, even on one structure."]}, "run_times": {"this_property": ["Our DFT code, r²SCAN DFPT permittivity and Born charges with their ground state (16 atoms, 60 k-points, further k-points of its own for the field's response): 2.4 min on 16 vCPUs (AMD EPYC).", "Our DFT code, RPA@r²SCAN dielectric matrix at one q-point with its ground state (16 atoms, 2 k-points, 1,731 empty bands, 150 eV screening cutoff): 55 s on 16 vCPUs (AMD EPYC).", "Our DFT code, DD-RSH-CAM single point (16 atoms, 40 k-points): 1.9 min on 32 vCPUs (AMD EPYC).", "Our DFT code, DD-RSH-CAM's screened stand-in single point with band energies (16 atoms, 40 k-points, bands at 2 k-points): 3.5 min on 32 vCPUs (Intel Xeon).", "Our DFT code, r²SCAN single point (16 atoms, 24 k-points): 14 s on 4 vCPUs (AMD EPYC).", "Our DFT code, r²SCAN single point (16 atoms, 90 k-points): 11 s on 16 vCPUs (AMD EPYC).", "Our DFT code, r²SCAN single point with band energies (16 atoms, 24 k-points, bands at 74 k-points): 17 s on 16 vCPUs (AMD EPYC).", "Our DFT code, r²SCAN single point with band energies, 3 runs (16 atoms): from 17 s (24 k-points, bands at 10 k-points) to 24 s (24 k-points, bands at 22 k-points) on 4 vCPUs (AMD EPYC), summing to 62 s.", "Our DFT code, HSE06 single point with band energies (16 atoms, 40 k-points, bands at 2 k-points): 2.1 min on 32 vCPUs (AMD EPYC).", "Our DFT code, r²SCAN DFPT Γ-point phonons, permittivity and Born charges with their ground state (16 atoms, 36 k-points, 100-point k-mesh for the density and further k-points of its own for the field's response): 2.0 min on 16 vCPUs (AMD EPYC).", "pydefect, finite-size charge corrections, 20 runs: 2 to 3 s each on 4 vCPUs (AMD EPYC), summing to 48 s.", "Our DFT code, DD-RSH-CAM single point of the perfect supercell for the step to the valence-band top (48 atoms, 1 k-point): 73 s on 16 vCPUs (Intel Xeon).", "Our DFT code, DD-RSH-CAM single point with band edges for the step to the valence-band top (16 atoms, 48 k-points): 1.8 min on 16 vCPUs (Intel Xeon).", "Its runs, timed or not, include those on the perfect crystal, and the semilocal search for the defect's structures."]}}